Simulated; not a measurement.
{"formula": "Mn3OF5", "space_group": "C2/m", "property": "effective masses", "method": {"name": "r²SCAN+U without spin–orbit coupling or phonons, as the bare bands' conductivity masses, averaged over each edge's carriers at 300 K", "program": "The DFT code and BoltzTraP2 26.3.1"}, "notes": ["A carrier's mass is the harmonic mean over directions.", "The distance to the next band is the least at one k-point, among the states within 0.1 eV of the edge.", "A density-of-states mass is that of one band with both spins which would hold as many carriers.", "The moments are held in their order, which a real crystal may have lost at 300 K. Another order, even of nearly the same energy, can halve or double a heavy mass.", "These masses can depend strongly on the U, and with the same U two codes differed by a quarter in one of our tests. Real carriers in such a crystal may hop as small polarons, which are left out.", "Coordinates of k are in the reciprocal axes of the conventional cell.", "The remaining notes are on the crystal's structure and ground state.", "In our tests on five chlorides and bromides, the gap in r²SCAN with a U was up to 1.5 eV too narrow. We have tested no fluoride, whose gap may be several eV too narrow.", "r²SCAN+U can choose the wrong magnetic order, or give one to a crystal that really has none."], "caution": "Some of these results are doubtful; see the notes after them.", "structure": {"cell": {"a": 9.346, "b": 6.917, "c": 7.208, "beta": 109.7}, "sites": [["Mn", "2a", 0, 0, 0], ["Mn", "2c", 0, 0, 0.5], ["Mn", "4i", 0.3097, 0, 0.355], ["Mn", "4i", 0.3374, 0, 0.8349], ["O", "4i", 0.077, 0, 0.2843], ["F", "4g", 0, 0.2957, 0], ["F", "4i", 0.2273, 0, 0.0379], ["F", "4i", 0.4593, 0, 0.647], ["F", "8j", 0.1721, 0.1916, 0.6463]], "relaxed_in": "r²SCAN+U (U = 1.7 eV on Mn)", "starting_structure": "a calculated one from the Materials Project"}, "values": {"electron_mass_mₑ": 2.7, "electron_masses_by_direction_mₑ": {"at 8° from [10−1]": 1.9, "along b": 3.1, "at 7° from [101]": 3.8}, "electron_density_of_states_mass_mₑ": 2.3, "effective_density_of_conduction_states_at_300_K_per_cm3": 9e+19, "conduction_bottom_at": "zone-boundary point k = (1, 0, 0)", "distance_to_the_next_conduction_band_of_its_spin_eV": 0.79, "distance_to_the_conduction_bottom_of_the_other_spin_eV": 2.58, "hole_mass_mₑ": 3.6, "hole_masses_by_direction_mₑ": {"along c": 2.3, "along b": 2.6, "normal to the bc plane": 26}, "hole_density_of_states_mass_mₑ": 5.0, "effective_density_of_valence_states_at_300_K_per_cm3": 2.8e+20, "valence_top_at": "zone-boundary point k = (0.5, 0.5, −0.5)", "distance_to_the_next_valence_band_of_its_spin_eV": 0.01, "distance_to_the_valence_top_of_the_other_spin_eV": 0.27}, "ground_state": {"method": "r²SCAN+U", "program": "dft", "energy_above_hull_meV_per_atom": 40, "magnetic_order": "ferrimagnetic"}, "notes_on_the_results": {"notes": ["The gap of these bands, 0.63 eV, is well under HSE06's, 1.51, but HSE06 can overstate the gaps of such compounds, so either may be the nearer.", "The remaining notes are on the crystal's structure and ground state.", "Another structure of this formula, one from the Materials Project in space group C2/m too but with its atoms arranged differently, lies 18 meV per atom below the crystal."], "on_the_method": {"known_error": "We have no test on magnets or on bands as narrow as its holes', whose masses depend strongly on the functional and the U, and whose real carriers often hop as small polarons."}}, "run_times": {"this_property": ["r²SCAN+U single point with band energies, 6 runs (18 atoms, 240 k-points, spin-polarised): from 10 s (bands at 2 k-points) to 45 s (bands at 320 k-points) on 16 vCPUs (AMD EPYC), summing to 3.0 min.", "BoltzTraP2, band interpolation and Boltzmann transport (18 atoms, 6 bands, 584 irreducible k-points): 6 s on 4 vCPUs (Intel Xeon).", "Together these used 49 vCPU-minutes."]}}